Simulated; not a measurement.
{"formula": "BAs", "space_group": "F-43m", "property": "the elastic constants, and the bulk, shear and Young's moduli", "method": {"name": "small strains, starting from the crystal as relaxed in PBE", "program": "our DFT code", "run_in": "PBE", "as_run": ["Our DFT code strained the relaxed crystal, in PBE."], "in_general": "The cell is strained slightly along each independent direction, its atoms are relaxed, and the elastic constants are read from the stresses, in the ground state's own method and magnetic order. The moduli are Hill's means for a dense polycrystal at 0 K. They say how a perfect crystal gives at first, and nothing of when it yields or breaks. Our DFT code, VASP or ABINIT gives the forces and stresses, and our own scripts fit the constants to them. Outside our DFT code they also relax the atoms, and they correct VASP's stress for its cutoff."}, "notes": ["Our DFT code strained the relaxed crystal, in PBE."], "values": {"bulk_modulus_in_GPa": 132, "shear_modulus_in_GPa": 126, "Young's_modulus_in_GPa": 286}, "structure": {"cell": {"a": 4.809}, "sites": [["B", "4a", 0, 0, 0], ["As", "4c", 0.25, 0.25, 0.25]], "relaxed_in": "PBE", "starting_structure": "a measured one from the Crystallography Open Database"}, "notes_on_the_results": {"notes": ["Elastic constants in GPa (atoms relaxed under strains of about 1%): C₁₁ = 267, C₁₂ = 63.8, C₄₄ = 145.", "A polycrystal, by Hill's mean: bulk modulus 132 GPa, shear modulus 126 GPa, Young's modulus 286 GPa, Poisson's ratio 0.14."]}, "run_times": {"this_calculation": ["Our DFT code, PBE relaxation in a fixed cell for the elastic constants, 2 runs (2 atoms, 9×9×9 k-mesh, 3 steps): 4 to 10 s each on 4 vCPUs (Intel Xeon)."]}}